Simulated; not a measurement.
{"formula": "NiTe2O5", "space_group": "Pnma", "property": "band gap", "method": {"name": "HSE06, without phonons or spin–orbit coupling, but for the values that name the coupling", "program": "dft", "known_error": "In our tests on 44 magnetic insulators of 3d metals, HSE06 missed the measured gap, mostly an edge of absorption, by 0.7 eV on average, and was usually too wide."}, "notes": ["Excitations within a partly filled d shell can absorb light far below this gap.", "That is with the moments along c, and is only an estimate, since a magnet's band edges may be other states in the two methods.", "Coordinates of k are in the reciprocal axes of the conventional cell.", "The remaining notes are on the crystal's structure and ground state.", "r²SCAN+U can choose the wrong magnetic order, or give one to a crystal that really has none."], "values": {"band_gap_eV": 3.86, "gap_type": "direct", "valence_top_at": "zone-boundary point k = (0, 0, 0.5)", "conduction_bottom_at": "zone-boundary point k = (0, 0, 0.5)", "least_direct_gap_eV": 3.86, "band_gap_with_spin_orbit_eV": 3.8, "sizes_of_the_largest_moments_within_atomic_spheres_μB": {"Ni": 1.72}}, "structure": {"cell": {"a": 8.915, "b": 12.133, "c": 8.511}, "sites": [["Ni", "8d", 0.0184, 0.1228, 0.0152], ["Te", "4c", 0.107, 0.25, 0.7002], ["Te", "4c", 0.3363, 0.25, 0.1811], ["Te", "8d", 0.1485, 0.5128, 0.3381], ["O", "4c", 0.1243, 0.25, 0.1541], ["O", "4c", 0.4685, 0.25, 0.6309], ["O", "8d", 0.0091, 0.6286, 0.4021], ["O", "8d", 0.1162, 0.5137, 0.1198], ["O", "8d", 0.1534, 0.6302, 0.8218], ["O", "8d", 0.1906, 0.1129, 0.8533]], "relaxed_in": "r²SCAN+U (U = 2.4 eV on Ni)", "starting_structure": "a measured one from the Crystallography Open Database"}, "ground_state": {"method": "r²SCAN+U", "program": "dft", "energy_above_hull_meV_per_atom": 8, "band_gap_eV": 3.1, "band_gap_with_spin_orbit_eV": 3.04, "magnetic_order": "antiferromagnetic"}, "notes_on_the_results": {"notes": ["The gap with spin–orbit coupling is HSE06's, less the 0.06 eV that the coupling takes from the gap in r²SCAN+U on this structure."]}, "run_times": {"this_property": ["HSE06 single point with band energies (64 atoms, 4 k-points, bands at 5 k-points, spin-polarised): 2.2 min on 32 vCPUs (AMD EPYC)."]}}